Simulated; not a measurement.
{"formula": "PdAu3Zn6", "space_group": "P2_1/m", "property": "orbital make-up of the electronic states", "method": {"name": "r²SCAN, with Löwdin's projections of the states", "program": "our DFT code", "known_error": "In our tests on 61 crystals, our DFT code and VASP agreed within 0.05 eV on a centre and 1 point on a share nine times in ten, but another choice of orbitals often changes a share by 10 to 60% of itself, and typically moves a centre by 0.1 eV, or by 0.3 for an early metal's d and 0.7 for a metal's p."}, "notes": ["Our DFT code projects the states on free atoms' orbitals, made orthogonal by Löwdin's method, and our own script averages over energy, so counts and shares are approximate.", "A shell's centre is the mean energy of the middle 80% of its filled states, over all its element's atoms, and its marks are the means around their 10% and 90% points. Its count includes its share of the bonds, so a formally empty shell has one too.", "In our tests against measurement (in arXiv:1505.05245 and arXiv:2007.11150), r²SCAN put the d states of Zn and Cd 1.6 to 3.2 eV too high.", "Energies are from the Fermi level, and states are counted down to −12 eV, or −17 for Zn 3d. A shell may have gaps between its marks, so its centre is a mean and needn't be a level. Weight in a distant band can pull a mark far out, and the centre too.", "Densities of states are of both spins, and are converged to about 5%, except beside narrow peaks and in dips. Those at the Fermi level are averaged over about 0.1 eV, so beside a steep edge they take in its tail.", "These states are calculated without spin–orbit coupling, which would split Au 5d."], "caution": "Some of these results are doubtful; see the notes after them.", "structure": {"cell": {"a": 7.434, "b": 4.47, "c": 9.71, "beta": 111.36}, "sites": [["Pd", "2e", 0.1201, 0.25, 0.0762], ["Au", "2e", 0.3338, 0.25, 0.8758], ["Au", "2e", 0.7046, 0.25, 0.4804], ["Au", "2e", 0.9161, 0.25, 0.2755], ["Zn", "2e", 0.1103, 0.25, 0.5723], ["Zn", "2e", 0.304, 0.25, 0.364], ["Zn", "2e", 0.5002, 0.25, 0.1767], ["Zn", "2e", 0.5048, 0.25, 0.6678], ["Zn", "2e", 0.7274, 0.25, 0.9756], ["Zn", "2e", 0.9192, 0.25, 0.7864]], "relaxed_in": "r²SCAN", "starting_structure": "a calculated one from the Alexandria database"}, "values": {"filled_shells": {"Pd 4d": {"electrons_per_atom": 9.6, "centre_eV": -3.23, "lower_mark_eV": -5.5, "upper_mark_eV": -1.9}, "Au 5d": {"electrons_per_atom": 9.8, "centre_eV": -5.22, "lower_mark_eV": -7.2, "upper_mark_eV": -3.7}, "Zn 3d": {"electrons_per_atom": 10.0, "centre_eV": -7.83, "lower_mark_eV": -8.4, "upper_mark_eV": -7.0}}, "states_at_the_fermi_level_per_eV_per_atom": 0.26, "mean_states_per_eV_per_atom_in_ranges_from_the_fermi_level": {"−1.5 to 0 eV": 0.29, "−0.3 to 0 eV": 0.27, "0 to 0.3 eV": 0.26, "0 to 1.5 eV": 0.24}, "shares_at_the_fermi_level_percent": {"Au 5d": 7, "Pd 4d": 7, "Zn 3d": 1, "the rest": 84}, "states_at_the_fermi_level_per_eV_per_atom_of_its_element": {"Pd 4d": 0.18, "Au 5d": 0.062, "Zn 3d": 0.006}}, "ground_state": {"method": "r²SCAN", "program": "our DFT code", "energy_above_hull_meV_per_atom": 29, "magnetic_order": "none"}, "notes_on_the_results": {"notes": ["Within 1.5 eV of the Fermi level the density of states, per eV and atom and averaged over about 0.1 eV, is highest (0.33) at −1.20 eV. Within 1.5 eV of the Fermi level it is lowest (0.21) at the upper end of that range.", "The rest of the states lies in shells that aren't named, such as most elements' outer s, or in no orbital, as between the atoms. At the Fermi level it is so large that the named shells are a poor description. Most metals' empty p shells aren't projected on, so their neighbours' counts and shares take in part of that weight."]}, "run_times": {"this_property": ["Our DFT code, r²SCAN single point with density of states (20 atoms, 160 k-points, 1,200-point k-mesh for the density of states): 3.0 min on 16 vCPUs (Intel Xeon)."]}}